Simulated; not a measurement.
{"formula": "HfGeO4", "space_group": "I4_1/a", "property": "point defect", "of": {"defect": "Cl on O's site"}, "method": {"name": "r²SCAN supercell at one k-point, searched from several starting structures in PBEsol, corrected for its size, and set against HSE06's band edges, with the energies of the states that are stable or nearly so from a larger supercell of 192 atoms", "program": "VASP 6.6.1, with our DFT code for the band edges and the permittivity, and pydefect 0.10.1 for the correction", "known_error": "Twenty donors' levels were 0.15 eV from measured ones on average, but the seven deeper than 0.1 eV were 0.4 off and the worst 1.4; formation energies were 0.5 eV off for Schottky and Frenkel pairs, nearly all in halides, and a like calculation of neutral oxygen vacancies was 0.8 eV off; those tests had no larger supercell."}, "notes": ["Charges from +1 to −1 were calculated, in a supercell of 96 atoms whose images lie 9.7 Å apart. There, at one mean-value k-point, away from Γ, VASP relaxed 14 defect structures with PBEsol, and then, with r²SCAN, the best at each charge that the defect held. A relaxation stops, often at its first step in the second functional, once it is predicted to gain under 4 meV more in the first or 8 meV in the second, and that gain is counted. One that runs out of steps may have up to 50 meV left. The size correction (after Kumagai and Oba) uses a static permittivity of 13.9 to 17.3 by axis.", "The remaining notes are on the crystal's structure and ground state.", "The gap in r²SCAN is typically 20 to 30% too narrow, by our tests."], "caution": "Some of these results are doubtful; see the notes after them.", "values": {"host_band_gap_eV": 6.21, "stable_charges": [1, -1], "transition_levels": [{"charges": "+1/-1", "above_valence_band_eV": 4.75, "below_conduction_band_eV": 1.46}], "formation_energy_with_fermi_level_at_valence_band_top_eV": {"+1": -0.59, "0": 4.63, "-1": 8.91}, "formation_energy_with_fermi_level_in_mid_gap_eV": 2.52, "growth_for_these_energies": {"favours_the_defect": "most", "chemical_potentials_from_elements_at_0_K_eV": {"Cl": -1.37, "O": -2.78}, "in_equilibrium_with": ["elemental Ge", "solid HfO₂ from the Materials Project", "solid GeCl₄ from the Materials Project"]}, "capture_of_a_carrier": {"charge_before": -1, "captures": "hole", "zero_phonon_line_eV": 4.27, "relaxation_energy_eV": 1.9, "mean_phonon_energy_meV": 49, "huang_rhys_factor": 38.5, "classical_barrier_to_nonradiative_capture_eV": 0.75, "emission_peak_if_radiative_eV": 2.38, "emission_width_at_300_K_eV": 0.84}}, "structure": {"origin_choice": 2, "cell": {"a": 4.854, "c": 10.52}, "sites": [["Hf", "4a", 0, 0.25, 0.125], ["Ge", "4b", 0, 0.25, 0.625], ["O", "16f", 0.1725, 0.0183, 0.2933]], "relaxed_in": "r²SCAN", "starting_structure": "a measured one from the Crystallography Open Database"}, "ground_state": {"method": "r²SCAN", "program": "our DFT code", "energy_above_hull_meV_per_atom": 0, "magnetic_order": "none"}, "notes_on_the_results": {"notes": ["Aligned by the mean electrostatic potential, HSE06's valence-band top lies 0.79 eV below r²SCAN's, and its conduction-band bottom 0.44 eV above r²SCAN's, whose gap is 4.99 eV with the supercell's settings. These values leave out spin–orbit coupling, which hardly changes the ground state's gap. Unless it is said below, a deep level stays put while those edges move, so its depth changes by that edge's shift.", "With r²SCAN, VASP also relaxed the states that are stable or nearly so in a larger supercell, of 192 atoms whose images lie 13.7 Å apart, and corrected them likewise. That changed their energies by +0.03 eV at +1, −0.07 eV at 0 and −0.16 eV at −1. The results include those changes, while the structures, the relaxation that follows a capture and any other state's energy are the first cell's. Counting from the valence-band top, the first cell alone gave (+1/−1) at 4.84 eV.", "The level (+1/−1) takes more than one electron at once (negative U), and there the charge 0 lies 0.48 eV higher.", "At a charge of +1, it has 2 Ge at 2.27 to 2.73 Å, 2 Hf at 2.44 to 2.53 Å and 6 O at 2.62 to 2.76 Å, where O had 2 Ge at 1.77 to 2.71 Å, 2 Hf at 2.13 to 2.26 Å and 6 O at 2.54 to 2.78 Å. At a charge of −1, it has 2 Hf at 2.45 to 2.50 Å, 2 Ge at 2.48 to 2.76 Å and 9 O at 2.61 to 2.88 Å, where O had 2 Ge at 1.77 to 2.71 Å, 2 Hf at 2.13 to 2.26 Å and 9 O at 2.54 to 2.86 Å, and one Ge atom has moved 1.0 Å away from the defect's site.", "At a charge of −1 the defect can capture a hole from the valence-band top, which frees 4.27 eV. The atoms then move, by 6.2 amu^½ Å in mass-weighted distance, and give 1.90 eV to phonons, so the emission peaks at 2.38 eV. Of that relaxation, 0.20 eV is the correction for the cell's size, mostly for the ions' polarisation beyond it. The motion and its forces are only those within the cell. By the forces that set off that motion, the phonons' mean energy is 49 meV, and so the Huang–Rhys factor is 39. That makes the band 0.72 eV wide at half its height in the cold, and 0.84 eV at 300 K. The two states' parabolas cross 0.75 eV up, which is the classical barrier to capture without light. Any error in HSE06's gap passes into these energies. This capture is at the level (0/−1), 4.27 eV above the valence-band top and 1.94 eV below the conduction-band bottom. That isn't among the levels above, since the state at a charge of 0 misses being stable by 0.48 eV where it comes nearest. In that state, with one unpaired electron and 39% of the atoms' spin on one Ge, it has 2 Ge at 2.32 to 2.76 Å, 2 Hf at 2.42 to 2.47 Å and 5 O at 2.61 to 2.77 Å, where O had 2 Ge at 1.77 to 2.71 Å, 2 Hf at 2.13 to 2.26 Å and 5 O at 2.54 to 2.69 Å, and one Ge atom has moved 0.7 Å away from the defect's site. Stiff modes rule the phonons' mean energy, so the Huang–Rhys factor is a lower bound. The hole is taken from its band's edge, though by this method it first traps itself in this crystal, by 0.50 eV, which would lower the zero-phonon line by as much. In our tests in GaN, this method's emission peaks were 0.15 to 0.9 eV too low.", "Cl₂ and O₂ are taken as no richer than at 1000 K and 1 bar, and all else is at 0 K. With the Fermi level less than 0.59 eV above the valence-band top its energy is below zero, so it would form until it had pushed the Fermi level back.", "Only the nearest neighbours are listed, so longer bonds may be left out. HSE06 often makes so wide a gap too narrow, by a few tenths of an eV or, in the widest, by over 2 eV, so levels may lie further from one edge or both than is given, and one just inside the true gap may be missed. The edges' error also passes into the formation energies of charged states, and of those with a shallow or localised carrier."]}, "run_times": {"this_property": ["Our DFT code, r²SCAN single point (12 atoms, 75 k-points): 5 s on 4 vCPUs (Intel Xeon 6975P-C).", "Our DFT code, HSE06 single point with band energies (12 atoms, 4×4×4 k-mesh, bands at 2 k-points): 31 s on 16 vCPUs (AMD EPYC).", "Our DFT code, r²SCAN single point with band energies (12 atoms, 147 k-points, bands at 4 k-points): 5 s on 4 vCPUs (Intel Xeon 6975P-C).", "Our DFT code, r²SCAN DFPT Γ-point phonons, permittivity and Born charges with their ground state (12 atoms, 75 k-points, further k-points of its own for the field's response): 48 s on 4 vCPUs (Intel Xeon 6975P-C).", "pydefect, finite-size charge corrections, 16 runs: 1 to 5 s each on 4 vCPUs, summing to 39 s.", "Its runs, timed or not, include those on the perfect crystal, and any on an element, but not those behind its hull of competing phases."]}}